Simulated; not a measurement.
{"formula": "CaAu3", "space_group": "P6_3/mmc", "property": "Bader charges", "method": {"name": "r²SCAN, with Bader's analysis of the density", "program": "our DFT code", "known_error": "In our tests on over 100 crystals, our DFT code's and VASP's mean charges of an element differed by 0.01 e in the median, and by about 0.3 e at most, in perchlorates, where our DFT code's match a calculation with all the electrons."}, "notes": ["A Bader charge is not an oxidation state: in a salt it's usually smaller, and in an alloy it also counts how the atoms share the space.", "Our own script averages the atoms' charges, and gives any maximum of the density on a bond between two like atoms of a non-metal or metalloid to those atoms.", "Electrons between the atoms, as in an electride, count as an atom's unless the density has a maximum there.", "The values leave out spin–orbit coupling."], "values": {"mean_charges_e": {"Ca": 1.43, "Au": -0.48}, "mean_basin_volumes_Å3": {"Ca": 12.0, "Au": 22.4}}, "structure": {"cell": {"a": 6.051, "c": 4.987}, "sites": [["Ca", "2c", "1/3", "2/3", 0.25], ["Au", "6h", 0.8379, 0.6758, 0.25]], "relaxed_in": "r²SCAN", "starting_structure": "a calculated one from the Alexandria database"}, "ground_state": {"method": "r²SCAN", "program": "our DFT code", "energy_above_hull_meV_per_atom": 46, "magnetic_order": "none"}, "notes_on_the_results": {"notes": ["The remaining notes are on the crystal's structure and ground state.", "Another structure of this formula, one built by analogy with a form of YbAu₃, in space group Pmmn, lies 14 meV per atom below the crystal."]}, "run_times": {"this_property": ["Our DFT code, r²SCAN single point with Bader charges (8 atoms, 640 k-points): 20 s on 4 vCPUs (AMD EPYC)."]}}